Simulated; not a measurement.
{"material": "amorphous Si₈₅B₁₅ oxynitride with 50% N", "nominal_atomic_percent": {"B": 5.91, "N": 30.31, "O": 30.31, "Si": 33.46}, "how_its_cells_were_made": "The learned potential PET-MAD-S 1.6 cooled 6 melts of about 100 atoms (starting temperature 3900 to 4400 K) at 110 to 120 K/ps, with its pressure corrected to DFT's, to 45% of their starting temperature, and then to 300 K in a few ps. VASP, in r²SCAN+rVV10 without spin, then relaxed each glass's atoms and volume at 0 K. Springs kept the hot anions from pairing. So fast a quench leaves more disorder than a real glass has, and the composition may really crystallise or unmix.", "caution": "Some of these results are doubtful; see the notes after them.", "cell": "Number 5 of 6. One cell's values scatter about the glass's.", "atoms_in_the_cell": {"B": 6, "N": 30, "O": 30, "Si": 33}, "structure": {"method": "A learned potential's quench, last relaxed in r²SCAN+rVV10 by our DFT code.", "cubic_cell_side_angstrom": 10.746, "positions_angstrom": {"B": [[0.33, 3.33, 4.85], [6.94, 1.2, 6.03], [1.36, 0.99, 4.92], [6.66, 4.14, 9.4], [1.73, 8.34, 1.83], [1.39, 4.98, 6.71]], "N": [[2.49, 0.02, 5.14], [0.39, 4.26, 5.97], [10.61, 3.39, 10.07], [8.19, 1.58, 5.51], [9.8, 3.09, 4.22], [6.93, 3.75, 3.99], [5.43, 4.67, 9.54], [5.57, 1.65, 9.01], [7.69, 3.44, 9.75], [9.36, 10.26, 6.97], [4.39, 5.99, 0.54], [2.34, 7.07, 1.83], [4.74, 6.99, 5.65], [0.06, 5.9, 10.62], [1.18, 4.21, 2.02], [2.22, 5.95, 5.97], [2.42, 9.58, 2.34], [1.44, 2.42, 4.4], [5.6, 7.34, 8.59], [2.72, 1.55, 2.06], [6.71, 0.81, 0.26], [10.09, 2.37, 7.46], [0.12, 0.42, 5.31], [9.19, 4.09, 1.84], [3.36, 5.51, 3.42], [6.66, 0.17, 7.01], [5.76, 2.06, 5.94], [7.67, 9.82, 2.23], [8.48, 1.03, 9.01], [8.01, 1.99, 2.29]], "O": [[3.76, 0.75, 7.4], [0.65, 6.32, 3.83], [9.35, 9.14, 4.37], [5.14, 7.38, 2.89], [6.52, 4.62, 1.45], [8.12, 7.47, 2.55], [0.45, 8.4, 1.36], [6.52, 8.16, 0.27], [3.68, 8.91, 7.06], [4.6, 3.05, 0.96], [1.59, 10.15, 7.82], [0.29, 8.13, 5.96], [8.36, 4.19, 6.22], [2.04, 10.22, 10.57], [5.17, 9.76, 9.45], [9.02, 8.03, 0.17], [9.65, 5.11, 8.17], [0.14, 1.78, 2.05], [4.54, 9.45, 4.26], [2.37, 8.15, 4.49], [3.48, 6.41, 8.33], [6.86, 8.45, 4.66], [4.55, 4.36, 5.63], [0.37, 8.56, 9.5], [0.18, 0.67, 9.54], [4.38, 2.91, 3.58], [4.18, 0.36, 0.6], [1.38, 4.92, 8.11], [7.67, 9.11, 8.82], [5.58, 0.97, 2.62]], "Si": [[9.57, 2.53, 2.59], [1.5, 2.55, 2.66], [3.96, 6.58, 2.13], [2.68, 0.06, 1.18], [1.74, 5.69, 2.77], [2.86, 10.29, 6.81], [0.15, 4.89, 9.2], [4.64, 6.2, 9.49], [10.22, 9.54, 5.68], [7.19, 1.83, 9.71], [2.94, 9.58, 4.0], [8.02, 8.76, 3.57], [3.72, 5.66, 5.12], [10.01, 1.93, 9.14], [10.58, 7.66, 0.03], [4.38, 2.02, 2.23], [6.3, 8.59, 9.46], [1.01, 10.06, 9.33], [5.2, 4.48, 0.53], [7.54, 3.74, 2.31], [7.03, 0.64, 1.91], [9.65, 1.11, 6.32], [7.83, 8.38, 1.21], [9.76, 4.01, 6.99], [5.4, 3.27, 4.77], [5.27, 0.44, 10.19], [5.3, 1.2, 7.39], [10.54, 4.39, 0.84], [4.36, 7.45, 7.32], [8.03, 10.44, 7.99], [8.23, 3.2, 4.95], [5.32, 8.04, 4.41], [1.29, 7.14, 5.11]]}}, "density": {"method": "The volume that VASP's r²SCAN+rVV10 gave after the learned potential's quench.", "known_error": "It was 4% from the measured density (root mean square) in 45 oxide glasses and dense films.", "g_per_cm3": 2.53}, "thermal_conductivity": {"method": "Calculated by the harmonic theory of Allen and Feldman, in r²SCAN+rVV10 without spin, by our plane-wave PAW DFT code. That relaxed the cell's atoms again at its volume, to 0.003 eV/Å, and found its force constants by perturbation theory, at 500 eV and Γ. They were interpolated to 4×4×4 wavevectors, with the long-ranged forces of the Born charges. A mode's diffusivity sums its couplings to the others by the heat flux, and we gave that sum's delta function a Gaussian's standard deviation of 1.8 meV, which is four spacings of the lower half of the modes. The modes have Bose–Einstein statistics, and the structure is frozen at every temperature. Anharmonicity, the long free paths of sound waves, any electrons' heat and a film's interfaces are left out.", "known_error": "It usually reads low, and it failed its check on films. For about 55 bulk oxide glasses at room temperature, it gave a median 0.8 of the measured value, and 0.65 to 1.1 for eight in ten. About a quarter of those were measured as diffusivities, which we multiplied by our own heat capacities. For 19 oxide and nitride films the median was 0.8 too, but that range was 0.5 to 1.6, and it predicted the changes between one laboratory's films no better than assuming none. In–Zn and In–Ga–Zn oxides read 0.45 to 0.75, and no oxide of Hf or Zr could be checked. Other temperatures are nearly unchecked, and the cold values can be much lower still, as Si₃N₄'s was at 100 K.", "at_300_k_w_per_m_k": 1.02, "along_x_y_and_z_at_300_k_w_per_m_k": [0.973, 0.946, 1.13], "by_temperature_w_per_m_k": {"100 K": 0.409, "150 K": 0.629, "200 K": 0.795, "250 K": 0.921, "300 K": 1.02, "400 K": 1.15, "500 K": 1.24, "600 K": 1.29}}, "dielectric_response": {"method": "Perturbation theory in r²SCAN+rVV10 by our DFT code, on a shifted 2×2×2 mesh, with the ions' part from the harmonic modes at Γ. One soft mode can dominate that part in a cell.", "known_error": "These weren't themselves checked against measurements. In 356 oxide cells both constants were a median 2% above those of a method in VASP, whose static constant erred by about 25% against measured oxides. That one was 1.6 to 1.8 times too high for five of nine films with much La or Zr, and only 0.4 to 0.6 of the four highest measured constants, those of Nb₂O₅, SrTa₂O₆, LaLuO₃ and a bismuth borate.", "electronic_dielectric_constant": 2.94, "static_dielectric_constant": 5.4, "mean_born_charges_e": {"B": 1.93, "N": -2.1, "O": -1.78, "Si": 3.18}}, "notes_on_the_results": {"caution": ["In this cell, as last relaxed in r²SCAN+rVV10 by our DFT code, boron has only two neighbours within 2 Å at 1 of 6 sites. The learned potential's fast quench often leaves such atoms, which a real glass needn't have. In r²SCAN+rVV10, cells with them typically have a harmonic mode at 1,800 to 2,100 cm⁻¹, which cells without them lack."]}, "run_times": ["r²SCAN+rVV10 relaxation, perturbation theory with a field and Allen–Feldman sums in our DFT code (99 atoms): 327 s on 16 vCPUs (AMD EPYC)."]}